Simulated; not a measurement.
{"formula": "Ta6O13", "space_group": "C2/m", "property": "band gap", "method": {"name": "HSE06, without phonons or spin–orbit coupling, but for the values that name the coupling", "program": "dft", "known_error": "In our tests HSE06 closed several narrow gaps, of up to 0.3 eV, and an optical one of 0.75 eV. A zero can also be false where the real crystal has a lower symmetry."}, "notes": ["The calculation keeps the crystal's symmetry, so it could miss a gap that needs orbitals or charges to order, or atoms to pair."], "structure": {"cell": {"a": 12.202, "b": 4.027, "c": 10.54, "beta": 99.92}, "sites": [["Ta", "4i", 0.0951, 0, 0.6262], ["Ta", "4i", 0.1526, 0, 0.9933], ["Ta", "4i", 0.2263, 0, 0.3638], ["O", "2a", 0, 0, 0], ["O", "4i", 0.0725, 0, 0.4204], ["O", "4i", 0.1251, 0, 0.8065], ["O", "4i", 0.1829, 0, 0.1919], ["O", "4i", 0.2632, 0, 0.5896], ["O", "4i", 0.3275, 0, 0.0012], ["O", "4i", 0.401, 0, 0.3804]], "relaxed_in": "r²SCAN", "starting_structure": "a guess, made by putting other elements into another crystal's structure, and relaxing or resizing it with learned potentials"}, "values": {"band_gap_eV": 0.0, "band_gap_with_spin_orbit_eV": 0.0}, "ground_state": {"method": "r²SCAN", "program": "dft", "energy_above_hull_meV_per_atom": 99, "band_gap_eV": 0.0, "band_gap_with_spin_orbit_eV": 0.0, "magnetic_order": "none"}, "notes_on_the_results": {"notes": ["When HSE06 is made self-consistent with spin–orbit coupling, there is still no gap."]}, "run_times": {"this_property": ["HSE06 single point with band energies (19 atoms, 80 k-points, bands at 7 k-points): 5.7 min on 16 vCPUs (AMD EPYC).", "HSE06 single point (19 atoms, 80 k-points): 2.9 min on 16 vCPUs (AMD EPYC).", "r²SCAN+SOC single point with band energies (19 atoms, 120 k-points, with a search for the band edges over many further k-points): 27 s on 16 vCPUs (AMD EPYC).", "HSE06+SOC single point with band energies (19 atoms, 80 k-points, bands at 4 k-points): 80 min on 32 vCPUs (AMD EPYC).", "Together these used 45 vCPU-hours."]}}